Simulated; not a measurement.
{"formula": "Ba5Er2Al2ZrO13", "space_group": "P6_3/mmc", "property": "Bader charges", "method": {"name": "r²SCAN, with Bader's analysis of the density", "program": "our DFT code", "known_error": "In our tests on ten compounds of lanthanides with 4f in the core, our DFT code's charge on the lanthanide was 0.03 to 0.08 e higher than VASP's, and no other element's differed by more."}, "notes": ["Sites are numbered by element in the order of the structure's list, and are given only where an element's atoms differ by 0.05 e or more.", "A Bader charge is not an oxidation state: in a salt it's usually smaller, and in an alloy it also counts how the atoms share the space.", "Our own script averages the atoms' charges, and gives any maximum of the density on a bond between two like atoms of a non-metal or metalloid to those atoms.", "The remaining notes are on the crystal's structure and ground state.", "Er is calculated as trivalent, with its 4f electrons held in the core, so their moment and levels are left out. Its PAW file is pslibrary's, regenerated with an added f projector that was set by agreement with VASP.", "The gap in r²SCAN is usually too narrow, but the 4f levels that are left out, above all Pr's and Tb's, can really lie inside a wide gap, and make the real one narrower still."], "values": {"mean_charges_e": {"Ba": 1.57, "Er": 2.17, "Al": 2.55, "Zr": 2.61, "O": -1.53}, "charges_of_unlike_sites_e": {"Ba1": 1.62, "Ba2": 1.54, "Ba3": 1.56, "O1": -1.72, "O2": -1.43, "O3": -1.6}, "mean_basin_volumes_Å3": {"Ba": 25.4, "Er": 12.1, "Al": 3.5, "Zr": 9.7, "O": 16.0}}, "structure": {"cell": {"a": 5.951, "c": 24.916}, "sites": [["Ba", "2c", "1/3", "2/3", 0.25], ["Ba", "4e", 0, 0, 0.1374], ["Ba", "4f", "1/3", "2/3", 0.5417], ["Er", "4f", "1/3", "2/3", 0.1037], ["Al", "4f", "1/3", "2/3", 0.6808], ["Zr", "2a", 0, 0, 0], ["O", "2d", "1/3", "2/3", 0.75], ["O", "12k", 0.1627, 0.3254, 0.0503], ["O", "12k", 0.4949, 0.9898, 0.658]], "relaxed_in": "r²SCAN", "starting_structure": "a measured one from the Crystallography Open Database"}, "ground_state": {"method": "r²SCAN", "program": "our DFT code", "energy_above_hull_meV_per_atom": 10, "magnetic_order_without_4f_moments": "none"}, "run_times": {"this_property": ["Our DFT code, r²SCAN single point with Bader charges (46 atoms, 98 k-points): 38 s on 16 vCPUs (AMD EPYC)."]}}